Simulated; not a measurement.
{"material": "Rh(111) on SrHfO₃(001) (orthorhombic perovskite structure)", "family": "metal films on oxides and halides", "design": {"metal": "Rh(111)", "substrate": "SrHfO3(001)"}, "interface": "Rh(111) on SrHfO₃(001) (orthorhombic perovskite structure)", "metal_structure": "fcc", "model": "A clean film on a clean face, at 0 K. It is strained to a common cell with at least six of its atoms to a layer, and never to a smaller one or a multiple of that, even where the two lattices match, so it usually meets the face at many different sites. The work of adhesion is the work to part them, or twice the metal's surface energy if that is less. The contact angle follows from it by the Young–Dupré equation.", "method": "r²SCAN+rVV10 with PAW at 450 eV, in the DFT code. The learned potential PET-MAD searched for the face's reconstruction and the film's placing, and DFT relaxed the lowest that it found, with the ceramic's lower half held and the film's outer layers rigid. There is no dipole correction. Each material's crystal and surface energy, and an insulator's band edges, were calculated once beforehand, and aren't among this design's timed runs.", "check_against_measurements": {"summary": "The work of adhesion was compared with published wetting, mostly read at second hand (Harding 1970, Ogino 1973, Li 1992, Gladkikh 2015, and others). Nearly all is of liquid drops, whose works were divided by 0.78, the median ratio of the liquids' measured tensions to the calculated surface energies. On 46 pairs, changes were 0.73 J/m² off, against 0.84 for predicting none, but changes of substrate alone were no better than predicting none, and Fe, Co and Ni on silica came out about 1 J/m² too low. So the least change is supported only for a change of metal. A single contact angle, fitted to all pairs, does better, at 0.60. Pairs that reacted in the laboratory were left out, though some are allowed here, such as Ti on MgO. The angle was not scored, and the height and the barrier are unchecked. Three pairs that were found later, on Y₂O₃ and BaTiO₃, were missed by 0.4 to 0.6 J/m², and leave those figures nearly as they are. Only 16 of the listed crystals were compared, so the rest are unchecked, as are films of Sb, Bi and compounds.", "properties": {"work of adhesion": {"bar": "missed, with an error in a change of 0.73 J/m² where at most 0.45 was allowed, and 73% of signs right where 80% were needed", "least_change_taken_as_resolved": "0.8 J/m²"}}, "failed": {"a work of adhesion's change between two substrates": "an error in a change of 0.68 J/m², against a bar of 0.45 and 0.60 for predicting no change"}}, "work_of_adhesion_J_per_m2": 1.58, "work_to_part_J_per_m2": 1.58, "work_to_part_before_sides_relax_J_per_m2": 2.13, "work_to_part_by_PET_MAD_J_per_m2": 1.09, "contact_angle_degrees": 114, "metal_surface_energy_J_per_m2": 2.67, "ceramic_surface_energy_mean_of_both_faces_J_per_m2": 1.63, "first_layer_above_highest_ceramic_atom_angstrom": 1.73, "first_layer_to_nearest_ceramic_atom": {"Rh–O": {"least_angstrom": 2.0, "mean_angstrom": 2.6}, "Rh–Sr": {"least_angstrom": 2.97, "mean_angstrom": 3.46}, "Rh–Hf": {"least_angstrom": 2.85, "mean_angstrom": 3.41}}, "in_the_top_angstrom_of_a_cell_of_the_bare_face": "4 O, 2 Sr and 2 Hf", "area_angstrom2": 94.1, "film_principal_strains": [0.0656, -0.0525], "angle_as_laid_between_film_shortest_in_plane_bond_and_face_shortest_repeat_degrees": 25.1, "k_mesh": [3, 2, 1], "electron_barrier_with_HSE06_edges_eV": 2.3, "ceramic_HSE06_gap_on_its_mesh_eV": 5.88, "barrier_range_over_the_middle_atoms_eV": 0.38, "barrier_definition": "The bulk's HSE06 conduction edge, lined up on the electrostatic potential at the slab's middle atoms, less the slab's r²SCAN+rVV10 Fermi level. The range is the span of those atoms' line-ups. That span is between single sites of a thin, relaxed slab, and isn't the mean's error. In 173 test designs the innermost atoms alone moved the mean by at most about 0.25 eV.", "bulk_HSE06_and_r2SCAN_edges_seconds_on_16_CPUs": 79, "crystals": ["SrHfO₃ is indexed in Pnma, with a = 5.781 Å, b = 8.139 Å, c = 5.754 Å, as DFT relaxed it. It started from the Materials Project's entry mp-3378, which PET-MAD relaxed first."], "structure_relaxed_by_PET_MAD": {"cell_angstrom": [[0.0, 8.139, 0.0], [-11.562, 0.0, 0.0], [0.0, 0.0, 29.928]], "elements": ["O", "O", "O", "O", "O", "O", "Sr", "Sr", "Hf", "Hf", "Hf", "Hf", "Sr", "Sr", "O", "O", "O", "O", "O", "O", "O", "O", "O", "O", "O", "O", "Sr", "Sr", "Hf", "Hf", "Hf", "Hf", "Sr", "Sr", "O", "O", "O", "O", "O", "O", "O", "O", "O", "O", "O", "O", "Sr", "Sr", "Hf", "Hf", "Hf", "Hf", "Sr", "Sr", "O", "O", "O", "O", "O", "O", "O", "O", "O", "O", "O", "O", "Sr", "Sr", "Hf", "Hf", "Hf", "Hf", "Sr", "Sr", "O", "O", "O", "O", "O", "O", "Rh", "Rh", "Rh", "Rh", "Rh", "Rh", "Rh", "Rh", "Rh", "Rh", "Rh", "Rh", "Rh", "Rh", "Rh", "Rh", "Rh", "Rh", "Rh", "Rh", "Rh", "Rh", "Rh", "Rh", "Rh", "Rh", "Rh", "Rh", "Rh", "Rh", "Rh", "Rh", "Rh", "Rh", "Rh", "Rh", "Rh", "Rh", "Rh", "Rh", "Rh", "Rh", "Rh", "Rh", "Rh", "Rh", "Rh", "Rh", "Rh", "Rh", "Rh", "Rh", "Rh", "Rh", "Rh", "Rh", "Rh", "Rh", "Rh", "Rh"], "positions_angstrom": [[-1.899, 8.093, 5.5], [-7.68, 8.093, 5.5], [-1.899, 4.115, 5.5], [-7.68, 4.115, 5.5], [-11.361, 2.034, 6.038], [-5.58, 2.034, 6.038], [-3.05, 6.104, 6.349], [-8.831, 6.104, 6.349], [-6.023, 0.048, 6.476], [-0.242, 0.048, 6.476], [-6.023, 4.021, 6.476], [-0.242, 4.021, 6.476], [-3.032, 2.035, 6.189], [-8.813, 2.035, 6.189], [-5.636, 6.104, 6.472], [-11.417, 6.104, 6.472], [-4.126, 3.899, 7.608], [-9.907, 3.899, 7.608], [-4.126, 0.17, 7.608], [-9.907, 0.17, 7.608], [-1.138, 0.25, 8.194], [-6.919, 0.25, 8.194], [-1.138, 3.819, 8.194], [-6.919, 3.819, 8.194], [-2.735, 6.104, 8.876], [-8.516, 6.104, 8.876], [-5.62, 2.034, 9.342], [-11.401, 2.034, 9.342], [-2.946, 8.123, 9.261], [-8.727, 8.123, 9.261], [-2.946, 4.086, 9.261], [-8.727, 4.086, 9.261], [-0.151, 6.104, 9.324], [-5.932, 6.104, 9.324], [-2.991, 2.035, 9.632], [-8.772, 2.035, 9.632], [-4.524, 4.371, 10.546], [-10.305, 4.371, 10.546], [-4.524, 7.838, 10.546], [-10.305, 7.838, 10.546], [-1.638, 7.861, 10.954], [-7.434, 7.87, 10.956], [-1.64, 4.342, 10.958], [-7.438, 4.335, 10.96], [-0.087, 2.036, 11.88], [-5.854, 2.035, 11.878], [-3.038, 6.104, 12.167], [-8.796, 6.11, 12.191], [-5.825, 8.117, 12.192], [-0.012, 8.123, 12.189], [-5.826, 4.092, 12.196], [-0.021, 4.088, 12.19], [-2.777, 2.037, 12.2], [-8.546, 2.043, 12.154], [-5.69, 6.104, 12.555], [-11.382, 6.103, 12.536], [-4.114, 3.845, 13.395], [-9.862, 3.769, 13.426], [-4.113, 0.22, 13.4], [-9.815, 0.265, 13.356], [-1.257, 0.128, 13.84], [-7.022, 0.181, 13.876], [-1.258, 3.953, 13.843], [-7.036, 3.88, 13.877], [-2.854, 6.107, 14.731], [-8.538, 6.098, 14.781], [-5.758, 2.028, 15.002], [-0.07, 2.055, 15.054], [-2.976, 0.012, 15.049], [-8.774, -0.002, 15.091], [-2.988, 4.063, 15.058], [-8.776, 4.069, 15.12], [-0.205, 6.108, 15.0], [-5.915, 6.112, 15.092], [-2.787, 2.038, 15.118], [-8.492, 2.024, 15.512], [-4.748, 4.11, 16.107], [-10.602, 4.205, 15.972], [-4.733, 8.095, 16.122], [-10.629, 8.068, 15.836], [-8.227, 9.948, 17.71], [-10.705, 10.564, 18.013], [-1.405, 9.078, 17.931], [-3.649, 10.249, 18.005], [-5.989, 11.431, 17.884], [-8.237, 12.664, 18.007], [-10.714, 13.193, 17.833], [-1.408, 11.794, 17.926], [-3.723, 12.942, 17.832], [-6.039, 14.079, 18.094], [-8.234, 7.168, 17.882], [-10.701, 7.862, 17.834], [-1.394, 14.517, 17.944], [-3.688, 7.51, 17.861], [-6.021, 8.585, 17.844], [-7.476, 8.521, 19.96], [-9.89, 9.28, 20.06], [-0.582, 7.784, 20.073], [-2.92, 8.845, 20.103], [-5.216, 9.984, 20.082], [-7.481, 11.15, 20.015], [-9.868, 12.03, 20.099], [-0.607, 10.483, 20.129], [-2.909, 11.602, 20.102], [-5.227, 12.699, 20.152], [-7.523, 13.888, 20.19], [-9.914, 6.555, 19.967], [-0.601, 13.215, 20.092], [-2.962, 14.265, 20.001], [-5.231, 7.289, 20.156], [-6.764, 7.003, 22.241], [-9.076, 8.088, 22.241], [0.174, 6.46, 22.241], [-2.139, 7.546, 22.241], [-4.451, 8.631, 22.241], [-6.764, 9.716, 22.241], [-9.076, 10.802, 22.241], [0.174, 9.174, 22.241], [-2.139, 10.259, 22.241], [-4.451, 11.344, 22.241], [-6.764, 12.429, 22.241], [-9.076, 13.514, 22.241], [0.174, 11.887, 22.241], [-2.139, 12.972, 22.241], [-4.451, 14.057, 22.241], [-8.305, 9.535, 24.428], [-10.618, 10.621, 24.428], [-1.368, 8.993, 24.428], [-3.68, 10.078, 24.428], [-5.993, 11.163, 24.428], [-8.305, 12.248, 24.428], [-10.618, 13.334, 24.428], [-1.368, 11.706, 24.428], [-3.68, 12.791, 24.428], [-5.993, 13.876, 24.428], [-8.305, 6.822, 24.428], [-10.618, 7.908, 24.428], [-1.368, 14.419, 24.428], [-3.68, 7.365, 24.428], [-5.993, 8.45, 24.428]]}, "structure_relaxed_by_DFT": {"cell_angstrom": [[0.0, 8.139, 0.0], [-11.562, 0.0, 0.0], [0.0, 0.0, 29.928]], "elements": ["O", "O", "O", "O", "O", "O", "Sr", "Sr", "Hf", "Hf", "Hf", "Hf", "Sr", "Sr", "O", "O", "O", "O", "O", "O", "O", "O", "O", "O", "O", "O", "Sr", "Sr", "Hf", "Hf", "Hf", "Hf", "Sr", "Sr", "O", "O", "O", "O", "O", "O", "O", "O", "O", "O", "O", "O", "Sr", "Sr", "Hf", "Hf", "Hf", "Hf", "Sr", "Sr", "O", "O", "O", "O", "O", "O", "O", "O", "O", "O", "O", "O", "Sr", "Sr", "Hf", "Hf", "Hf", "Hf", "Sr", "Sr", "O", "O", "O", "O", "O", "O", "Rh", "Rh", "Rh", "Rh", "Rh", "Rh", "Rh", "Rh", "Rh", "Rh", "Rh", "Rh", "Rh", "Rh", "Rh", "Rh", "Rh", "Rh", "Rh", "Rh", "Rh", "Rh", "Rh", "Rh", "Rh", "Rh", "Rh", "Rh", "Rh", "Rh", "Rh", "Rh", "Rh", "Rh", "Rh", "Rh", "Rh", "Rh", "Rh", "Rh", "Rh", "Rh", "Rh", "Rh", "Rh", "Rh", "Rh", "Rh", "Rh", "Rh", "Rh", "Rh", "Rh", "Rh", "Rh", "Rh", "Rh", "Rh", "Rh", "Rh"], "positions_angstrom": [[-1.899, 8.093, 5.5], [-7.68, 8.093, 5.5], [-1.899, 4.115, 5.5], [-7.68, 4.115, 5.5], [-11.361, 2.034, 6.038], [-5.58, 2.034, 6.038], [-3.05, 6.104, 6.349], [-8.831, 6.104, 6.349], [-6.023, 0.048, 6.476], [-0.242, 0.048, 6.476], [-6.023, 4.021, 6.476], [-0.242, 4.021, 6.476], [-3.032, 2.035, 6.189], [-8.813, 2.035, 6.189], [-5.636, 6.104, 6.472], [-11.417, 6.104, 6.472], [-4.126, 3.899, 7.608], [-9.907, 3.899, 7.608], [-4.126, 0.17, 7.608], [-9.907, 0.17, 7.608], [-1.138, 0.25, 8.194], [-6.919, 0.25, 8.194], [-1.138, 3.819, 8.194], [-6.919, 3.819, 8.194], [-2.735, 6.104, 8.876], [-8.516, 6.104, 8.876], [-5.62, 2.034, 9.342], [-11.401, 2.034, 9.342], [-2.946, 8.123, 9.261], [-8.727, 8.123, 9.261], [-2.946, 4.086, 9.261], [-8.727, 4.086, 9.261], [-0.151, 6.104, 9.324], [-5.932, 6.104, 9.324], [-2.991, 2.035, 9.632], [-8.772, 2.035, 9.632], [-4.524, 4.371, 10.546], [-10.305, 4.371, 10.546], [-4.524, 7.838, 10.546], [-10.305, 7.838, 10.546], [-1.642, 7.853, 10.933], [-7.438, 7.864, 10.934], [-1.648, 4.34, 10.94], [-7.443, 4.331, 10.942], [-0.108, 2.027, 11.859], [-5.871, 2.026, 11.863], [-3.044, 6.099, 12.149], [-8.807, 6.108, 12.175], [-5.829, 8.108, 12.175], [-0.016, 8.113, 12.177], [-5.828, 4.082, 12.179], [-0.031, 4.078, 12.178], [-2.782, 2.024, 12.192], [-8.548, 2.037, 12.162], [-5.69, 6.093, 12.511], [-11.406, 6.092, 12.517], [-4.139, 3.817, 13.388], [-9.915, 3.734, 13.44], [-4.125, 0.224, 13.379], [-9.831, 0.271, 13.323], [-1.275, 0.123, 13.817], [-7.028, 0.131, 13.849], [-1.282, 3.928, 13.825], [-7.054, 3.883, 13.854], [-2.883, 6.089, 14.679], [-8.633, 6.064, 14.71], [-5.738, 2.008, 14.939], [-0.062, 2.027, 14.972], [-2.979, -0.015, 15.025], [-8.78, -0.032, 15.068], [-2.994, 4.056, 15.044], [-8.767, 4.041, 15.104], [-0.169, 6.062, 14.982], [-5.924, 6.095, 15.012], [-2.853, 2.022, 15.156], [-8.455, 1.994, 15.433], [-4.778, 4.105, 16.082], [-10.602, 4.065, 16.055], [-4.758, 8.072, 16.062], [-10.644, 8.075, 15.769], [-8.223, 9.886, 17.637], [-10.615, 10.823, 17.849], [-1.351, 9.192, 17.848], [-3.562, 10.341, 17.85], [-5.936, 11.435, 17.773], [-8.2, 12.607, 17.863], [-10.614, 13.435, 17.795], [-1.38, 11.938, 17.818], [-3.709, 13.02, 17.786], [-6.024, 14.1, 17.977], [-8.232, 7.14, 17.806], [-10.639, 8.036, 17.772], [-1.348, 14.656, 17.857], [-3.66, 7.609, 17.802], [-6.012, 8.584, 17.752], [-7.476, 8.505, 19.903], [-9.825, 9.468, 19.922], [-0.548, 7.89, 19.985], [-2.891, 8.936, 20.004], [-5.196, 10.042, 19.961], [-7.476, 11.166, 19.92], [-9.803, 12.196, 20.024], [-0.555, 10.59, 20.0], [-2.87, 11.677, 20.002], [-5.199, 12.757, 20.046], [-7.518, 13.888, 20.073], [-9.848, 6.738, 19.924], [-0.558, 13.322, 19.998], [-2.921, 14.348, 19.925], [-5.2, 7.347, 20.048], [-6.741, 7.078, 22.128], [-9.054, 8.163, 22.128], [0.196, 6.535, 22.128], [-2.116, 7.62, 22.128], [-4.429, 8.706, 22.128], [-6.741, 9.791, 22.128], [-9.054, 10.876, 22.128], [0.196, 9.248, 22.128], [-2.116, 10.334, 22.128], [-4.429, 11.419, 22.128], [-6.741, 12.504, 22.128], [-9.054, 13.589, 22.128], [0.196, 11.961, 22.128], [-2.116, 13.047, 22.128], [-4.429, 14.132, 22.128], [-8.283, 9.61, 24.315], [-10.595, 10.695, 24.315], [-1.346, 9.068, 24.315], [-3.658, 10.153, 24.315], [-5.97, 11.238, 24.315], [-8.283, 12.323, 24.315], [-10.595, 13.408, 24.315], [-1.346, 11.781, 24.315], [-3.658, 12.866, 24.315], [-5.97, 13.951, 24.315], [-8.283, 6.897, 24.315], [-10.595, 7.982, 24.315], [-1.346, 14.494, 24.315], [-3.658, 7.44, 24.315], [-5.97, 8.525, 24.315]]}, "run_times": ["search of a film's placings with PET-MAD (140 atoms): 155 s on 16 vCPUs (AMD EPYC).", "r²SCAN+rVV10 relaxation of a slab, 5 runs (60 to 140 atoms): 57 to 640 s each on 16 vCPUs (AMD EPYC, Intel Xeon).", "r²SCAN+rVV10 levels of a slab (140 atoms): 133 s on 16 vCPUs (AMD EPYC)."]}